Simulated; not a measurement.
{"formula": "LaRh2GeSi", "space_group": "I4mm", "property": "orbital make-up of the electronic states", "method": {"name": "r²SCAN, with Löwdin's projections of the states", "program": "our DFT code", "known_error": "In our tests on 61 crystals, our DFT code and VASP agreed within 0.05 eV on a centre and 1 point on a share nine times in ten, but another choice of orbitals often changes a share by 10 to 60% of itself, and typically moves a centre by 0.1 eV, or by 0.3 for an early metal's d and 0.7 for a metal's p."}, "notes": ["Our DFT code projects the states on free atoms' orbitals, made orthogonal by Löwdin's method, and our own script averages over energy, so counts and shares are approximate.", "A shell's centre is the mean energy of the middle 80% of its filled states, over all its element's atoms, and its marks are the means around their 10% and 90% points. Its count includes its share of the bonds, so a formally empty shell has one too.", "Energies are from the Fermi level, and states are counted down to −12 eV, or −17 for La 5d, Ge 4s, Ge 4p and Si 3p. A shell may have gaps between its marks, so its centre is a mean and needn't be a level. Weight in a distant band can pull a mark far out, and the centre too.", "Densities of states are of both spins, and are converged to about 5%, except beside narrow peaks and in dips. Those at the Fermi level are averaged over about 0.1 eV, so beside a steep edge they take in its tail.", "The rest of the states lies in shells that aren't named, such as most elements' outer s, or in no orbital, as between the atoms. Most metals' empty p shells aren't projected on, so their neighbours' counts and shares take in part of that weight.", "The d shell of La is wide enough to take in part of the neighbours' states, so its weight in the filled states and at the Fermi level can be too high.", "The f shell of La is empty in the free atom, so its count is mixed in from other states, and its weight in the filled states and at the Fermi level depends much on the projection."], "structure": {"cell": {"a": 4.153, "c": 10.524}, "sites": [["La", "2a", 0, 0, 0], ["Rh", "4b", 0, 0.5, 0.2443], ["Ge", "2a", 0, 0, 0.3742], ["Si", "2a", 0, 0, 0.6335]], "relaxed_in": "r²SCAN", "starting_structure": "a calculated one from the Open Quantum Materials Database"}, "values": {"filled_shells": {"La 5d": {"electrons_per_atom": 2.1, "centre_eV": -2.9, "lower_mark_eV": -8.1, "upper_mark_eV": -0.3}, "La 4f": {"electrons_per_atom": 0.2, "centre_eV": -2.24, "lower_mark_eV": -5.6, "upper_mark_eV": -0.3}, "Rh 4d": {"electrons_per_atom": 8.3, "centre_eV": -3.27, "lower_mark_eV": -5.3, "upper_mark_eV": -1.6}, "Ge 4s": {"electrons_per_atom": 1.3, "centre_eV": -9.39, "lower_mark_eV": -10.3, "upper_mark_eV": -4.8}, "Ge 4p": {"electrons_per_atom": 2.7, "centre_eV": -3.57, "lower_mark_eV": -5.9, "upper_mark_eV": -1.0}, "Si 3p": {"electrons_per_atom": 2.6, "centre_eV": -3.81, "lower_mark_eV": -6.0, "upper_mark_eV": -1.1}}, "states_at_the_fermi_level_per_eV_per_atom": 0.49, "mean_states_per_eV_per_atom_in_ranges_from_the_fermi_level": {"−1.5 to 0 eV": 0.44, "−0.3 to 0 eV": 0.4, "0 to 0.3 eV": 0.58, "0 to 1.5 eV": 0.56}, "shares_at_the_fermi_level_percent": {"Rh 4d": 37, "La 5d": 29, "Ge 4p": 13, "Si 3p": 9, "La 4f": 3, "Ge 4s": 1, "the rest": 8}, "states_at_the_fermi_level_per_eV_per_atom_of_its_element": {"La 5d": 0.72, "La 4f": 0.08, "Rh 4d": 0.45, "Ge 4s": 0.023, "Ge 4p": 0.32, "Si 3p": 0.22}}, "ground_state": {"method": "r²SCAN", "program": "our DFT code", "energy_above_hull_meV_per_atom": 0, "magnetic_order": "none"}, "notes_on_the_results": {"notes": ["Within 1.5 eV of the Fermi level the density of states, per eV and atom and averaged over about 0.1 eV, is highest (0.99) at +0.55 eV. It stays above half of that from +0.03 to +0.93 eV. Within 1.5 eV of the Fermi level it is lowest (0.24) at the upper end of that range."]}, "run_times": {"this_property": ["Our DFT code, r²SCAN single point with density of states (5 atoms, 9×9×9 k-mesh, 17×17×17 k-mesh for the density of states): 55 s on 4 vCPUs (AMD EPYC)."]}}